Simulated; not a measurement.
{"material": "amorphous SiO₂/largely crystalline HfO₂ with an oxide layer of 75% V and 25% Sr", "family": "dipole layers between amorphous silica and largely crystalline hafnia", "design": {"dopant": "V", "codopant": "Sr", "share": 25}, "added_cations_1e14_per_cm2": {"Sr": 1.81, "V": 5.44}, "method": "Learned potentials made this structure. NEP89 quenched the two films, and PET-MAD relaxed them, and then, with every mass set to 25 u, melted the middle of the stack at 5000 K, held it at 3200 K for 4.5 ps, cooled it to 1400 K in 9 ps and then to 100 K, and relaxed it. r²SCAN at 500 eV (PAW, Γ point, dipole correction) then relaxed it for up to 12 steps, towards 0.12 eV/Å. Atoms tagged 0 stayed where the potentials put them, and those tagged 2 moved as one body. The undoped stacks' and crystalline oxides' values were calculated beforehand in the DFT code, with the same PAW files. A threshold shift is the vacuum step of a blank, which is the same stack with a layer of HfO₂, less this stack's.", "check_against_measurements": "This method missed its check: for six elements, differences between mean shifts were 0.32 V off, where 0.25 was allowed and predicting no change gives 0.44. That supports a large change's direction, and not its size. The other quantities are unchecked. Measured with Sr alone, in other stacks: the most negative of five caps of unknown dose (Kirsch et al., Applied Physics Letters, 2008), whose shifts were 0.25 to 0.6 V in size (Sivasubramani et al., VLSI Symposium 2007). No measured shift was compared for V.", "limits": "There is no silicon channel, gate metal or fixed charge, and the layer was put at the interface by hand. The potentials have no explicit long-range electrostatics. PET-MAD's energies favour large dipoles more than r²SCAN's do, so it probably exaggerates differences between layers. The slab's free faces can set its gap. The melt's height is fixed by an assumed volume for each oxide, which the added thickness mostly repeats.", "note": "This is one small glass. Its step scatters from glass to glass by 0.6 to 1.2 V, depending on the layer, so only the mean of many is a prediction. A state's shares are as the DFT code divides it among the atoms, and another division would give other shares.", "zero_of_the_shifts": "The blank only adds HfO₂ to HfO₂, which should shift nothing, yet its vacuum step lies 0.26 ± 0.05 V from that of the stack with no layer, for an unknown cause. So the zero of these shifts is unsure by about that much, and those from the blank were mostly more negative than the measured ones.", "threshold_shift_of_all_cells_V": {"mean": -0.378, "standard_error": 0.071, "cells": 126, "mean_from_the_stack_with_no_layer": -0.111}, "r2SCAN": {"vacuum_step_hafnia_less_silica_eV": 0.659, "slab_gap_eV": 2.402, "highest_filled_state_shares": {"O": 0.95, "Si": 0.0, "Hf": 0.05, "V": 0.0, "Sr": 0.0}, "lowest_empty_state_shares": {"O": 0.26, "Si": 0.0, "Hf": 0.04, "V": 0.7, "Sr": 0.0}, "threshold_shift_V": -1.83, "largest_force_left_eV_per_angstrom": 0.088, "dopants": {"Sr": {"effective_coordination_number": 4.45, "oxygen_bond_angstrom": 2.484, "share_of_its_oxygens_on_Si": 0.38, "share_of_its_oxygens_on_Hf": 0.12}, "V": {"effective_coordination_number": 3.86, "oxygen_bond_angstrom": 1.713, "share_of_its_oxygens_on_Si": 0.04, "share_of_its_oxygens_on_Hf": 0.74}}, "Si_O_Si_bridges": 47, "oxygens_on_one_Si": 2, "O_O_bonds": 0}, "structure_from_the_learned_potentials": {"cell_angstrom": [10.5, 10.5, 30.0], "elements": "O O O O O Si Si O O O O O O O Si O O Si O O O Si Si Si Si O O Si O O O Si O Si O O O O O O O Si O O O Si O Si O O Si Si O O Si O Si O O Si Si O O O Si O Si O O Si O Si Hf Hf Hf Hf Hf O O O O Hf O O Hf O Hf Hf Hf O O O O Hf O Hf O O O O O O O O O O O O O O O Hf Hf O Hf O Hf O O O Hf O Hf O O O O Hf O Hf O Hf Hf Hf O O O O O O O O O Hf O V V O O O O O O O O O O O Sr V O V V V O O O Sr O", "tags": "1110111100111110000111101000101100000110110110000100000100101100011000012121212121222121221112221112222122112112122122121111221111112122122122111111111111111111111111111", "positions_angstrom": [[8.247, 9.735, 14.092], [2.455, 7.873, 10.604], [0.436, 4.349, 11.999], [6.349, 4.383, 5.856], [6.863, 9.137, 9.149], [3.312, 7.323, 11.889], [2.144, 4.515, 11.737], [4.814, 6.835, 11.562], [3.03, 7.819, 6.208], [0.044, 4.913, 8.586], [10.457, 0.247, 10.082], [5.94, 2.278, 12.3], [7.576, 0.347, 11.094], [7.268, 5.604, 11.888], [2.895, 10.115, 13.18], [4.617, 9.996, 6.377], [5.6, 1.878, 5.862], [1.66, 4.864, 8.643], [2.139, 3.711, 7.61], [2.232, 4.581, 10.117], [7.154, 8.185, 11.556], [7.269, 1.95, 11.364], [2.499, 9.044, 9.487], [7.954, 4.515, 6.12], [6.397, 6.725, 11.192], [3.749, 8.804, 8.557], [10.024, 2.492, 7.542], [2.183, 3.877, 5.99], [6.855, 2.642, 9.935], [4.959, 3.397, 7.936], [1.434, 10.317, 12.49], [10.081, 3.016, 11.454], [3.728, 3.622, 5.56], [8.817, 10.15, 6.256], [9.662, 0.844, 5.525], [1.021, 2.878, 5.394], [1.15, 9.013, 8.555], [3.25, 3.425, 12.278], [6.479, 6.586, 9.547], [2.187, 6.271, 8.047], [8.631, 2.574, 12.165], [4.317, 2.207, 11.878], [5.723, 0.973, 8.335], [9.202, 8.689, 10.085], [2.49, 0.023, 10.174], [6.803, 7.678, 8.407], [1.872, 5.429, 5.581], [10.202, 9.527, 9.039], [5.679, 7.827, 7.238], [3.828, 0.804, 12.51], [5.149, 3.364, 6.308], [10.038, 2.383, 5.914], [9.385, 9.998, 7.758], [8.171, 4.303, 7.736], [5.798, 0.552, 6.753], [4.318, 2.237, 10.248], [9.48, 3.697, 8.484], [8.848, 3.365, 5.374], [0.878, 2.054, 11.449], [4.233, 8.568, 7.043], [7.686, 9.321, 10.529], [9.444, 3.204, 9.992], [7.244, 10.468, 6.373], [8.555, 5.945, 5.604], [9.135, 7.288, 6.323], [1.24, 3.71, 17.322], [5.459, 2.364, 9.101], [8.223, 7.359, 7.682], [0.26, 7.228, 6.501], [1.817, 6.752, 6.536], [8.934, 8.699, 5.522], [1.205, 0.519, 11.066], [0.825, 1.401, 24.19], [4.656, 4.885, 20.525], [3.42, 3.151, 23.105], [10.297, 1.44, 20.498], [8.668, 6.651, 23.082], [3.715, 10.181, 20.905], [2.303, 4.899, 22.809], [5.502, 4.664, 15.274], [7.548, 4.902, 22.797], [5.022, 8.409, 20.539], [4.791, 3.155, 24.578], [7.233, 10.145, 24.615], [6.085, 1.399, 24.201], [3.685, 6.734, 21.01], [3.421, 6.652, 23.102], [10.193, 0.101, 17.38], [8.666, 10.15, 23.081], [1.977, 3.148, 24.626], [8.908, 6.961, 20.842], [4.018, 10.298, 17.324], [3.395, 8.581, 12.903], [6.085, 4.9, 24.198], [10.035, 3.15, 24.557], [0.829, 4.898, 24.192], [2.884, 10.35, 14.762], [7.671, 5.267, 19.063], [1.095, 1.261, 18.522], [4.83, 1.407, 22.62], [4.83, 8.401, 22.618], [7.234, 6.651, 24.613], [1.976, 6.651, 24.618], [7.936, 10.172, 17.182], [7.549, 8.4, 22.794], [10.077, 1.404, 22.6], [9.104, 1.151, 18.863], [8.738, 2.829, 20.832], [10.078, 8.405, 22.602], [3.656, 3.152, 21.005], [1.432, 9.471, 17.553], [6.087, 8.398, 24.197], [0.535, 7.598, 17.544], [7.233, 3.152, 24.615], [0.829, 8.402, 24.189], [10.054, 5.942, 17.112], [3.418, 10.154, 23.101], [4.789, 10.154, 24.573], [8.568, 6.924, 14.173], [1.974, 10.151, 24.622], [5.079, 1.503, 20.49], [0.949, 3.003, 20.503], [7.687, 3.073, 19.122], [9.608, 8.828, 18.702], [10.036, 6.652, 24.556], [4.789, 6.652, 24.578], [10.066, 8.662, 16.021], [10.441, 8.491, 20.542], [6.566, 1.349, 19.025], [2.15, 3.068, 19.029], [5.708, 0.033, 15.248], [7.798, 0.59, 15.474], [8.666, 3.152, 23.082], [2.604, 10.303, 19.034], [2.302, 1.403, 22.807], [10.078, 4.899, 22.604], [6.813, 8.168, 19.175], [2.304, 8.404, 22.808], [4.828, 4.905, 22.619], [1.194, 7.328, 19.486], [10.033, 10.156, 24.555], [7.549, 1.4, 22.803], [6.154, 10.117, 20.67], [7.664, 10.124, 19.257], [4.165, 2.194, 15.956], [9.337, 8.405, 14.427], [5.62, 3.27, 16.126], [2.445, 6.775, 17.26], [6.002, 3.6, 17.704], [3.614, 8.451, 19.071], [7.005, 2.487, 15.368], [3.619, 1.599, 19.061], [9.708, 1.074, 15.782], [10.481, 8.343, 13.236], [9.928, 4.138, 15.085], [8.928, 10.079, 20.936], [4.798, 6.207, 18.724], [6.065, 3.409, 20.41], [9.56, 6.675, 11.884], [3.17, 6.675, 18.776], [8.921, 3.478, 17.543], [7.488, 6.677, 19.891], [10.198, 4.25, 16.714], [4.206, 0.438, 15.831], [6.212, 6.476, 20.99], [1.056, 10.147, 20.496], [2.455, 5.992, 12.355], [7.668, 4.625, 14.139], [2.844, 4.952, 19.346]]}, "structure_after_r2SCAN": {"cell_angstrom": [10.5, 10.5, 30.0], "elements": "O O O O O Si Si O O O O O O O Si O O Si O O O Si Si Si Si O O Si O O O Si O Si O O O O O O O Si O O O Si O Si O O Si Si O O Si O Si O O Si Si O O O Si O Si O O Si O Si Hf Hf Hf Hf Hf O O O O Hf O O Hf O Hf Hf Hf O O O O Hf O Hf O O O O O O O O O O O O O O O Hf Hf O Hf O Hf O O O Hf O Hf O O O O Hf O Hf O Hf Hf Hf O O O O O O O O O Hf O V V O O O O O O O O O O O Sr V O V V V O O O Sr O", "tags": "1110111100111110000111101000101100000110110110000100000100101100011000012121212121222121221112221112222122112112122122121111221111112122122122111111111111111111111111111", "positions_angstrom": [[7.311, 9.94, 14.332], [2.478, 7.931, 10.614], [0.418, 4.337, 12.036], [6.349, 4.383, 5.856], [6.89, 9.134, 9.142], [3.282, 7.37, 11.921], [2.108, 4.533, 11.747], [4.79, 6.906, 11.592], [3.03, 7.819, 6.208], [0.044, 4.913, 8.586], [10.437, 0.344, 9.952], [5.859, 2.191, 12.301], [7.559, 0.343, 11.087], [7.169, 5.634, 11.993], [2.662, 10.109, 13.162], [4.617, 9.996, 6.377], [5.6, 1.878, 5.862], [1.66, 4.864, 8.643], [2.139, 3.711, 7.61], [2.209, 4.592, 10.125], [7.152, 8.2, 11.556], [7.228, 1.932, 11.388], [2.499, 9.081, 9.484], [7.954, 4.515, 6.12], [6.373, 6.76, 11.213], [3.749, 8.804, 8.557], [10.024, 2.492, 7.542], [2.183, 3.877, 5.99], [6.811, 2.646, 9.962], [4.959, 3.397, 7.936], [1.279, 10.125, 12.288], [10.041, 3.012, 11.475], [3.728, 3.622, 5.56], [8.817, 10.15, 6.256], [9.662, 0.844, 5.525], [1.021, 2.878, 5.394], [1.15, 9.013, 8.555], [3.238, 3.454, 12.263], [6.457, 6.604, 9.565], [2.187, 6.271, 8.047], [8.59, 2.555, 12.144], [4.236, 2.17, 11.88], [5.723, 0.973, 8.335], [9.229, 8.726, 10.112], [2.475, 0.092, 10.094], [6.803, 7.678, 8.407], [1.872, 5.429, 5.581], [10.202, 9.527, 9.039], [5.679, 7.827, 7.238], [3.617, 0.818, 12.527], [5.149, 3.364, 6.308], [10.038, 2.383, 5.914], [9.385, 9.998, 7.758], [8.171, 4.303, 7.736], [5.798, 0.552, 6.753], [4.274, 2.205, 10.244], [9.48, 3.697, 8.484], [8.848, 3.365, 5.374], [0.842, 2.038, 11.482], [4.233, 8.568, 7.043], [7.71, 9.323, 10.53], [9.451, 3.203, 9.99], [7.244, 10.468, 6.373], [8.555, 5.945, 5.604], [9.135, 7.288, 6.323], [0.262, 4.013, 17.669], [5.431, 2.355, 9.118], [8.223, 7.359, 7.682], [0.26, 7.228, 6.501], [1.817, 6.752, 6.536], [8.934, 8.699, 5.522], [1.157, 0.538, 10.975], [-0.255, 1.669, 24.511], [3.588, 5.151, 20.866], [2.34, 3.419, 23.426], [9.242, 1.72, 20.846], [7.588, 6.919, 23.403], [2.66, 10.439, 21.219], [1.223, 5.168, 23.13], [4.639, 4.893, 15.369], [6.468, 5.17, 23.118], [3.983, 8.703, 20.875], [3.71, 3.423, 24.899], [6.153, 10.413, 24.936], [5.005, 1.668, 24.522], [2.627, 7.025, 21.289], [2.341, 6.921, 23.423], [9.187, 0.387, 17.715], [7.586, 10.419, 23.402], [0.897, 3.417, 24.947], [7.823, 7.238, 21.142], [2.834, 10.595, 17.484], [3.298, 8.605, 12.972], [5.005, 5.169, 24.519], [8.955, 3.419, 24.878], [-0.251, 5.166, 24.513], [2.3, 10.426, 14.68], [6.628, 5.533, 19.327], [0.096, 1.543, 18.812], [3.75, 1.675, 22.941], [3.75, 8.669, 22.939], [6.154, 6.919, 24.934], [0.896, 6.919, 24.94], [6.979, 10.487, 17.473], [6.469, 8.668, 23.115], [8.997, 1.672, 22.921], [8.087, 1.428, 19.188], [7.668, 3.102, 21.131], [8.998, 8.673, 22.923], [2.603, 3.398, 21.313], [0.381, 9.709, 17.896], [5.006, 8.666, 24.518], [-0.503, 7.85, 17.92], [6.153, 3.42, 24.936], [-0.251, 8.67, 24.51], [9.012, 6.199, 17.428], [2.338, 10.422, 23.422], [3.709, 10.422, 24.894], [7.921, 7.14, 14.41], [0.894, 10.42, 24.943], [4.048, 1.773, 20.805], [-0.084, 3.257, 20.839], [6.672, 3.336, 19.398], [8.553, 9.092, 19.02], [8.956, 6.92, 24.877], [3.709, 6.921, 24.899], [9.081, 8.906, 16.315], [9.37, 8.774, 20.879], [5.549, 1.614, 19.348], [1.144, 3.318, 19.394], [4.846, 0.169, 15.68], [6.889, 0.814, 15.722], [7.586, 3.42, 23.403], [1.563, 10.559, 19.352], [1.222, 1.671, 23.128], [8.997, 5.167, 22.925], [5.761, 8.44, 19.473], [1.224, 8.673, 23.13], [3.748, 5.174, 22.94], [0.124, 7.601, 19.845], [8.953, 10.425, 24.876], [6.469, 1.668, 23.124], [5.113, 10.393, 20.982], [6.636, 10.391, 19.561], [3.27, 2.396, 15.988], [8.502, 8.708, 14.682], [4.718, 3.476, 16.201], [1.392, 7.034, 17.617], [5.119, 3.749, 17.776], [2.62, 8.73, 19.359], [6.109, 2.696, 15.427], [2.617, 1.833, 19.364], [8.78, 1.299, 16.052], [9.733, 8.749, 13.563], [9.087, 4.44, 15.357], [7.864, 10.352, 21.252], [3.765, 6.432, 19.004], [4.988, 3.708, 20.592], [9.409, 6.68, 12.53], [2.166, 6.935, 19.119], [7.952, 3.718, 17.798], [6.426, 6.938, 20.172], [9.244, 4.525, 17.025], [3.291, 0.637, 16.015], [5.156, 6.736, 21.28], [-0.006, 10.423, 20.791], [2.415, 6.026, 12.345], [6.9, 4.916, 14.422], [1.802, 5.214, 19.692]]}, "run_times": ["melt and quench of 2 cells with the learned potential PET-MAD, 64 runs (169 atoms): 2,301 to 7,429 s each on 4 vCPUs (AMD EPYC, Intel Xeon).", "r²SCAN relaxation, 128 runs (169 atoms): 111 to 795 s each on 16 vCPUs (AMD EPYC, Intel Xeon).", "HSE06 single point, 4 runs (169 atoms): 723 to 1,147 s each on 16 vCPUs (AMD EPYC, Intel Xeon)."]}